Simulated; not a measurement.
{"material": "HfPd₃ on GaN(000-1)", "family": "contacts to nitride semiconductors", "design": {"semiconductor": "GaN", "face": "(000-1)", "contact": "HfPd3"}, "name": "HfPd₃ on GaN(000-1)", "semiconductor": "GaN", "semiconductor_face": "(000-1)", "contact": "HfPd3", "contact_structure": "relaxed from COD 1523506", "contact_space_group": "P6_3/mmc", "spin": "none, so any magnetic order is left out", "terminating_element": null, "segregated_element": null, "method": "Periodic cells of alternating semiconductor and contact, each with two interfaces and its own orientation of the contact, which takes the strain. The learned potential PET-MAD chose each cell's endings and arrangement. Our DFT code then relaxed all but the semiconductor's middle in r²SCAN (PAW, 480 eV). A barrier joins r²SCAN's Fermi level to the bulk's HSE06 band edges through the electrostatic potential in that middle, with spin–orbit coupling in the valence edge. It is the named face's, and the interface energy is the mean of that face's and the opposite one's. The interface energy is against the bulk semiconductor and the strained contact, whose strain energy is the learned potential's, at the chemical potentials given, which are in the middle of any range that is left free, and against the pure element for any added atoms. That with no reservoir has each cell at the potentials that favour it least, of those that the two crystals allow. A relaxation has settled once its forces are under 0.12 eV/Å and the next step promises under 0.03 eV, or once they are under 0.35 eV/Å and two steps have gained under 0.03 eV.", "check_against_measurements": {"summary": "This method failed its comparison with measurements on such contacts. Against published electron barriers of 13 contacts on GaN and AlN, it was 1.16 eV off (root mean square), though studies of n-type and p-type layers differ by more than that among themselves. Within one study, the difference between two contacts was 1.00 eV off, which is worse than the 0.42 eV of predicting none. AlGaN₂, BN, most compounds and interface energies are unchecked. That comparison came before the search was made to favour stoichiometric faces, and a rerun of most of its cases was still worse than predicting none. The calculated gaps of GaN and AlN are 3.15 and 5.61 eV, against a measured 3.43 (Liu et al., MRS Proceedings) and 6.02 (Physical Review B 82, 075208, 2010). So these values are this method's, and aren't known to be a real contact's.", "properties": {}}, "notes": ["with one cell, the barrier is that of the arrangement found, and another search could give a different one", "on this polar face the barrier is rough, as the potential's slope in the semiconductor's middle is followed in a straight line to the face", "every interface is clean and at 0 K; the search lets the outer 3 to 4 Å of each crystal mix, which for a reactive metal can take up most or all of the contact, as that may be only 11 Å thick", "the search is short and can miss the lowest arrangement, and the barriers have no image lowering or band bending", "the k-mesh is shifted to leave out the zone's centre, so states at a band's very edge aren't sampled; a negative barrier means that the Fermi level lies in the band, and its size is rough", "VASP supplied the band edges' small steps from the k-mesh to the true extrema, and the spin–orbit shift", "in choosing the cells, any more or less N than a stoichiometric face has was priced at whichever end of the semiconductor's range of chemical potentials favours it least", "the search could add or remove outer atoms, so the element that meets the contact needn't be the one that usually ends this face"], "electron_barrier_eV": 0.69, "hole_barrier_eV": 2.46, "hse06_band_gap_eV": 3.15, "interface_energy_J_per_m2": 1.6, "interface_energy_with_no_reservoir_J_per_m2": 1.6, "values_are": "means over the cells", "cells_without_a_result": 0, "barrier_standard_error_eV": 0.27, "barrier_standard_error_is": "from the 0.27 eV by which such a contact's cells usually scatter", "chemical_potentials_against_the_elements_eV": {"Ga": -0.65, "N": -0.65, "Hf": -1.78, "Pd": -0.59}, "cells": [{"contact_face": "(0001)", "contact_strains_percent": [-1.7, -1.7], "area_angstrom2": 26.4, "formula": "Ga27Hf7N27Pd21", "electron_barrier_eV": 0.69, "hole_barrier_eV": 2.46, "interface_energy_J_per_m2": 1.6, "rough_electron_barrier_at_the_opposite_face_eV": 1.36, "k_mesh": [6, 6, 1], "largest_force_eV_per_angstrom": 0.028, "relaxation_settled": true, "thickest_mixed_layer_angstrom": 0.0, "contact_atoms": 28, "contact_atoms_over_3.6_angstrom_from_the_semiconductors": 20, "structure_from_the_learned_potential": {"lattice_angstrom": [[4.783, 2.761, 0.0], [-4.783, 2.761, 0.0], [-0.004, -1.836, 39.99]], "species": ["Hf", "Pd", "Pd", "Pd", "Pd", "Pd", "Pd", "Hf", "N", "Ga", "Ga", "Ga", "N", "N", "Ga", "Ga", "Ga", "N", "N", "N", "Ga", "Ga", "Ga", "N", "N", "N", "Ga", "Ga", "Ga", "N", "N", "N", "Ga", "Ga", "Ga", "N", "N", "N", "Ga", "Ga", "Ga", "N", "N", "N", "Ga", "Ga", "Ga", "N", "N", "N", "Ga", "Ga", "Ga", "N", "N", "N", "Ga", "Ga", "Ga", "N", "N", "N", "Hf", "Pd", "Pd", "Pd", "Pd", "Pd", "Pd", "Hf", "Hf", "Pd", "Pd", "Pd", "Pd", "Pd", "Pd", "Hf", "Hf", "Pd", "Pd", "Pd"], "cartesian_positions_angstrom": [[-0.0, 3.678, -15.474], [-2.396, 2.292, -15.473], [0.0, 0.926, -15.474], [2.4, 2.297, -15.471], [3.972, 2.316, -13.117], [-0.806, 2.28, -13.116], [1.614, 3.682, -13.117], [-3.189, 3.678, -13.243], [1.598, 0.917, -10.186], [-0.042, 5.474, -10.72], [-1.529, 2.74, -10.718], [1.583, 2.82, -10.719], [-1.591, 0.916, -10.02], [0.003, 3.678, -9.984], [-1.595, 0.917, -8.072], [-0.0, 3.678, -8.056], [1.593, 0.917, -8.13], [1.596, 2.744, -7.465], [4.792, 2.767, -7.468], [-1.61, 2.762, -7.466], [-1.6, 2.763, -5.504], [0.004, 0.004, -5.504], [1.596, 2.753, -5.503], [-3.19, 3.679, -4.869], [3.187, 3.681, -4.878], [0.001, 3.68, -4.881], [-3.188, 3.682, -2.917], [3.188, 3.682, -2.917], [0.0, 3.682, -2.917], [-1.594, 2.761, -2.277], [0.0, 0.0, -2.277], [1.594, 2.761, -2.277], [-1.594, 2.761, -0.32], [0.0, 0.0, -0.32], [1.594, 2.761, -0.32], [-3.188, 3.682, 0.32], [3.188, 3.682, 0.32], [0.0, 3.682, 0.32], [-3.188, 3.682, 2.277], [3.188, 3.682, 2.277], [0.0, 3.682, 2.277], [-1.594, 2.761, 2.917], [0.0, 0.0, 2.917], [1.594, 2.761, 2.917], [-1.594, 2.763, 4.86], [0.002, 0.004, 4.86], [1.594, 2.765, 4.86], [-3.186, 3.686, 5.514], [3.189, 3.681, 5.514], [-0.003, 3.685, 5.514], [3.188, 3.677, 7.449], [-0.008, 3.69, 7.448], [-3.181, 3.69, 7.449], [0.014, 0.012, 8.109], [1.579, 2.774, 8.109], [-1.594, 2.748, 8.109], [0.088, 0.055, 10.037], [1.511, 2.816, 10.037], [-1.593, 2.669, 10.037], [-3.097, 3.74, 10.74], [-0.09, 3.738, 10.743], [3.191, 3.582, 10.742], [3.191, 1.849, 12.227], [0.738, 3.27, 12.938], [-1.595, 1.776, 12.943], [0.865, 0.502, 12.942], [-2.351, 3.215, 15.161], [2.362, 3.194, 15.156], [-0.01, 4.647, 15.156], [-0.001, 1.845, 15.25], [-3.192, 1.843, 17.384], [3.964, 3.212, 17.528], [1.616, 1.836, 17.53], [-0.801, 3.25, 17.53], [-2.394, 3.218, 19.838], [0.006, 4.607, 19.839], [2.386, 3.228, 19.841], [-0.002, 1.844, 19.861], [3.186, 1.844, 22.104], [-3.979, 3.211, 22.186], [-1.612, 1.844, 22.188], [0.801, 3.24, 22.187]]}, "structure_relaxed_in_r2scan": {"lattice_angstrom": [[4.783, 2.761, 0.0], [-4.783, 2.761, 0.0], [-0.008, -1.846, 39.931]], "species": ["Hf", "Pd", "Pd", "Pd", "Pd", "Pd", "Pd", "Hf", "N", "Ga", "Ga", "Ga", "N", "N", "Ga", "Ga", "Ga", "N", "N", "N", "Ga", "Ga", "Ga", "N", "N", "N", "Ga", "Ga", "Ga", "N", "N", "N", "Ga", "Ga", "Ga", "N", "N", "N", "Ga", "Ga", "Ga", "N", "N", "N", "Ga", "Ga", "Ga", "N", "N", "N", "Ga", "Ga", "Ga", "N", "N", "N", "Ga", "Ga", "Ga", "N", "N", "N", "Hf", "Pd", "Pd", "Pd", "Pd", "Pd", "Pd", "Hf", "Hf", "Pd", "Pd", "Pd", "Pd", "Pd", "Pd", "Hf", "Hf", "Pd", "Pd", "Pd"], "cartesian_positions_angstrom": [[-0.001, 3.692, -15.444], [-2.398, 2.306, -15.47], [0.002, 0.938, -15.471], [2.398, 2.306, -15.469], [3.986, 2.346, -13.137], [-0.826, 2.297, -13.137], [1.62, 3.674, -13.134], [-3.188, 3.692, -13.137], [1.594, 0.92, -10.203], [-0.07, 5.477, -10.739], [-1.522, 2.722, -10.738], [1.591, 2.843, -10.736], [-1.594, 0.919, -9.985], [-0.0, 3.681, -9.987], [-1.594, 0.92, -8.069], [-0.0, 3.681, -8.07], [1.594, 0.92, -8.157], [1.594, 2.741, -7.458], [4.8, 2.77, -7.458], [-1.611, 2.771, -7.458], [-1.602, 2.766, -5.508], [0.008, 0.004, -5.508], [1.594, 2.752, -5.508], [-3.188, 3.681, -4.858], [3.188, 3.681, -4.872], [-0.0, 3.681, -4.872], [-3.188, 3.682, -2.917], [3.188, 3.682, -2.917], [0.0, 3.682, -2.917], [-1.594, 2.761, -2.277], [0.0, 0.0, -2.277], [1.594, 2.761, -2.277], [-1.594, 2.761, -0.32], [0.0, 0.0, -0.32], [1.594, 2.761, -0.32], [-3.188, 3.682, 0.32], [3.188, 3.682, 0.32], [0.0, 3.682, 0.32], [-3.188, 3.682, 2.277], [3.188, 3.682, 2.277], [0.0, 3.682, 2.277], [-1.594, 2.761, 2.917], [0.0, 0.0, 2.917], [1.594, 2.761, 2.917], [-1.594, 2.76, 4.866], [0.002, 0.001, 4.866], [1.594, 2.762, 4.867], [-3.186, 3.683, 5.508], [3.189, 3.679, 5.508], [-0.002, 3.683, 5.508], [3.19, 3.674, 7.457], [-0.006, 3.686, 7.457], [-3.181, 3.685, 7.458], [0.013, 0.007, 8.096], [1.583, 2.769, 8.094], [-1.593, 2.747, 8.095], [0.076, 0.044, 10.049], [1.52, 2.806, 10.046], [-1.594, 2.675, 10.048], [-3.106, 3.734, 10.713], [-0.084, 3.727, 10.718], [3.192, 3.586, 10.714], [3.184, 1.846, 12.319], [0.723, 3.274, 12.909], [-1.596, 1.762, 12.915], [0.87, 0.509, 12.914], [-2.354, 3.22, 15.124], [2.36, 3.191, 15.119], [-0.02, 4.646, 15.122], [-0.005, 1.847, 15.186], [-3.193, 1.846, 17.387], [3.963, 3.207, 17.484], [1.617, 1.84, 17.486], [-0.81, 3.255, 17.485], [-2.397, 3.222, 19.798], [0.001, 4.609, 19.8], [2.384, 3.231, 19.798], [-0.002, 1.847, 19.804], [3.186, 1.846, 22.113], [-3.976, 3.208, 22.138], [-1.62, 1.845, 22.139], [0.804, 3.248, 22.138]]}}], "run_times": ["structure search with the learned potential PET-MAD (82 atoms): 478 s on 16 vCPUs (AMD EPYC).", "r²SCAN relaxation in our DFT code (82 atoms): 302 s on 16 vCPUs (Intel Xeon).", "r²SCAN single point in our DFT code (82 atoms): 386 s on 16 vCPUs (Intel Xeon)."]}